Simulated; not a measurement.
{"formula": "Ag2V4O11", "space_group": "C2/m", "property": "point defect", "of": {"defect": "interstitial H"}, "method": {"name": "r²SCAN supercell at one k-point, searched from several starting structures in PBEsol, corrected for its size, and set against HSE06's band edges", "program": "VASP 6.6.1, with our DFT code for the band edges and the permittivity, and pydefect 0.10.1 for the correction", "known_error": "Hydrogen's levels were 0.07 eV from measured ones on average in eight semiconductors; formation energies were 0.5 eV off for Schottky and Frenkel pairs, nearly all in halides, and a like calculation of neutral oxygen vacancies was 0.8 eV off."}, "notes": ["Charges from +1 to −1 were calculated, in a supercell of 102 atoms whose images lie 10.1 Å apart. There, at one mean-value k-point, away from Γ, VASP relaxed twelve defect structures with PBEsol, and then, with r²SCAN, the best at each charge that the defect held. A relaxation stops, often at its first step in the second functional, once it is predicted to gain under 4 meV more in the first or 8 meV in the second, and that gain is counted. One that runs out of steps may have up to 50 meV left. The size correction (after Kumagai and Oba) uses a static permittivity of 10 to 51 by axis.", "Only its likeliest places were calculated, so a lower one may have been missed. Only the nearest neighbours are listed, so longer bonds may be left out.", "The remaining notes are on the crystal's structure and ground state.", "r²SCAN puts Cu's and Ag's filled d levels too high, so such a compound's gap is typically 0.8 to 1.5 eV too narrow, and can close."], "structure": {"cell": {"a": 15.271, "b": 3.542, "c": 9.449, "beta": 127.24}, "sites": [["Ag", "4i", 0.1172, 0, 0.7261], ["V", "4i", 0.1461, 0, 0.15], ["V", "4i", 0.3663, 0, 0.5776], ["O", "2a", 0, 0, 0], ["O", "4i", 0.1652, 0, 0.4092], ["O", "4i", 0.1782, 0, 0.0172], ["O", "4i", 0.3187, 0, 0.3584], ["O", "4i", 0.3465, 0, 0.7819], ["O", "4i", 0.5005, 0, 0.3119]], "relaxed_in": "r²SCAN", "starting_structure": "a measured one from the Crystallography Open Database"}, "values": {"host_band_gap_eV": 1.9, "stable_charges": [1, 0], "transition_levels": [{"charges": "+1/0", "above_valence_band_eV": 1.87, "below_conduction_band_eV": 0.03, "kind": "shallow donor"}], "formation_energy_with_fermi_level_at_valence_band_top_eV": {"+1": -1.22, "0": 0.65}, "formation_energy_with_fermi_level_in_mid_gap_eV": -0.27, "growth_for_these_energies": {"chemical_potentials_from_elements_at_0_K_eV": {"H": -1.04}, "in_equilibrium_with": ["elemental Ag", "solid AgV₃O₈ from the Materials Project", "solid AgVO₃ from the Materials Project", "solid H₂O from the Materials Project"]}}, "ground_state": {"method": "r²SCAN", "program": "our DFT code", "energy_above_hull_meV_per_atom": 4, "magnetic_order": "none"}, "notes_on_the_results": {"notes": ["Aligned by the mean electrostatic potential, HSE06's valence-band top lies 0.69 eV below r²SCAN's, and its conduction-band bottom 0.43 eV above r²SCAN's, whose gap is 0.78 eV with the supercell's settings. Unless it is said below, a deep level stays put while those edges move, so its depth changes by that edge's shift.", "The level (+1/0) is shallow: no deeper state of its electron was found by a search that began in PBEsol, and a hydrogen-like model with a calculated band mass of 1.5 free-electron masses binds it by roughly 0.027 eV.", "At a charge of +1, it has 1 O at 0.97 Å.", "By these energies the crystal can't form from O₂ at 1000 K and 1 bar (−1.10 eV for O), so, of the growths that its competing phases allow, the one that needs the least of that gas is taken, whether or not it is the best. These energies put the crystal 4 meV per atom above its competing phases of other formulas, which is within the functional's error, so it is taken as level with them, which narrows the chemical potentials' range or fixes them. From H₂ gas at 1000 K and 1 bar, whatever else that would form, H⁺ costs −1.54 eV with the Fermi level at the valence-band top.", "Steam and hydrogen's other gaseous compounds are counted only as solids at 0 K, so in a crystal that hydrogen reduces easily the true formation energy is higher. With the Fermi level less than 1.22 eV above the valence-band top its energy is below zero, so it would form until it had pushed the Fermi level back."]}, "run_times": {"this_property": ["Our DFT code, r²SCAN single point (17 atoms, 48 k-points): 9 s on 4 vCPUs (AMD EPYC).", "Our DFT code, HSE06 single point with band energies (17 atoms, 81 k-points, bands at 8 k-points): 3.9 min on 16 vCPUs (AMD EPYC).", "Our DFT code, r²SCAN single point with band energies (17 atoms, 108 k-points, bands at 4 k-points): 21 s on 4 vCPUs (AMD EPYC).", "Our DFT code, r²SCAN DFPT Γ-point phonons, permittivity and Born charges with their ground state (17 atoms, 120 k-points, further k-points of its own for the field's response): 73 s on 16 vCPUs (AMD EPYC).", "pydefect, finite-size charge corrections, 12 runs: 2 to 4 s each on 4 vCPUs (AMD EPYC), summing to 36 s.", "Its runs, timed or not, include those on the perfect crystal, and any on an element, but not those behind its hull of competing phases."]}}